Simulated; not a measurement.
{"formula": "C2H9CoNO7P2", "space_group": "P-1", "property": "band gap", "method": {"name": "HSE06, without phonons or spin–orbit coupling", "program": "dft", "known_error": "In our tests on 44 magnetic insulators of 3d metals, HSE06 missed the measured gap, mostly an edge of absorption, by 0.7 eV on average, and was usually too wide."}, "notes": ["Whether the gap is direct is judged in the zone of the magnetic cell, which is twice as large as the crystal's primitive cell and folds its bands.", "Excitations within a partly filled d shell can absorb light far below this gap.", "The remaining notes are on the crystal's structure and ground state.", "r²SCAN+U+rVV10 can choose the wrong magnetic order, or give one to a crystal that really has none."], "structure": {"cell": {"a": 5.467, "b": 7.659, "c": 9.795, "alpha": 71.08, "beta": 82.51, "gamma": 87.78}, "sites": [["N", "2i", 0.2001, 0.1425, 0.3659], ["H", "2i", 0.0425, 0.1782, 0.3156], ["H", "2i", 0.1332, 0.7946, 0.0634], ["H", "2i", 0.1577, 0.1208, 0.476], ["H", "2i", 0.1979, 0.3886, 0.0365], ["H", "2i", 0.2404, 0.8438, 0.8415], ["H", "2i", 0.2599, 0.1509, 0.0605], ["H", "2i", 0.2846, 0.0297, 0.3446], ["H", "2i", 0.3139, 0.2579, 0.3307], ["H", "2i", 0.4883, 0.3205, 0.968], ["Co", "2i", 0.1688, 0.6361, 0.3637], ["C", "2i", 0.1943, 0.3181, 0.8428], ["C", "2i", 0.2909, 0.2917, 0.9864], ["P", "2i", 0.2843, 0.5464, 0.71], ["P", "2i", 0.2887, 0.1424, 0.7552], ["O", "2i", 0.0744, 0.6825, 0.1415], ["O", "2i", 0.1051, 0.1583, 0.648], ["O", "2i", 0.1303, 0.5579, 0.5864], ["O", "2i", 0.2093, 0.6963, 0.7767], ["O", "2i", 0.2438, 0.9512, 0.8824], ["O", "2i", 0.4389, 0.4592, 0.331], ["O", "2i", 0.4419, 0.8405, 0.307]], "relaxed_in": "r²SCAN+U+rVV10 (U = 2.3 eV on Co)", "starting_structure": "a measured one from the Crystallography Open Database"}, "values": {"band_gap_eV": 4.98, "gap_type": "direct", "least_direct_gap_eV": 4.98, "sizes_of_the_largest_moments_within_atomic_spheres_μB": {"Co": 2.63}}, "ground_state": {"method": "r²SCAN+U+rVV10", "program": "dft", "energy_above_hull_meV_per_atom": 89, "band_gap_eV": 3.81, "magnetic_order": "antiferromagnetic"}, "run_times": {"this_property": ["HSE06 single point with band energies (88 atoms, 8 k-points, bands at 4 k-points, spin-polarised): 95 s on 32 vCPUs (AMD EPYC)."]}}